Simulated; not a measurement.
{"formula": "Mn3AgN", "space_group": "Pm-3m", "property": "surface energy and work function", "of": {"face": "(1 1 1)", "termination": "half a plane of N, with Mn3Ag at 1.16 Å beneath it as cut"}, "method": {"name": "r²SCAN on a slab", "program": "dft", "known_error": "In our r²SCAN tests on four faces of Fe and Ni, work functions were 0.25 to 1.0 eV too low, and Fe's mean surface energy matched measurement; other magnets' are untested."}, "notes": ["The slab was started in the crystal's magnetic order, and no other was tried at the face.", "The surface stress is rough: in our test on one face of a metal, it went from 0.8 to 1.9 N/m with the mesh and the thickness.", "The moments are sizes, for each element's outermost atoms, however deep those lie. Each is within a sphere whose radius is about 0.4 of its atom's shortest bond, so a change in that bond at the face changes the value by that alone.", "The cut leaves half of one plane on each side, and a face that ends in a whole plane can have very different values.", "The cut breaks 21.4 Mn–Ag (2.85 Å), 21.4 Mn–Mn (2.85 Å) and 10.7 Mn–N (2.01 Å) bonds per nm², for the two new faces together.", "The slab is bare and stoichiometric. A learned potential (PET-OMat) chose its cut and starting positions, from which r²SCAN relaxed it. A reconstruction may have been missed, and no other thickness was tried.", "The remaining notes are on the crystal's structure and ground state.", "r²SCAN can give a metal moments that are too large, or that the real one lacks, and can choose the wrong order.", "r²SCAN's large moments on Mn made several metals' volumes over 5% too large in our tests."], "values": {"surface_energy_J_per_m2": 1.78, "work_function_eV": 4.47, "tensile_surface_stress_averaged_over_directions_N_per_m": -0.1, "outer_atoms_move_out_from_slab_middle_A": {"N": -0.28}, "moment_within_spheres_of_topmost_atoms_μB": {"Mn": {"least": 3.08, "greatest": 3.58}}, "their_moment_within_spheres_in_the_crystal_μB": {"Mn": 3.3}}, "structure": {"cell": {"a": 4.024}, "sites": [["Mn", "3c", 0, 0.5, 0.5], ["Ag", "1a", 0, 0, 0], ["N", "1b", 0.5, 0.5, 0.5]], "relaxed_in": "r²SCAN", "starting_structure": "a measured one from the Crystallography Open Database", "slab": {"atoms": 50, "thickness_A": 11.6, "surface_cell": {"a": 5.69, "b": 9.86, "gamma": 90.0}}}, "ground_state": {"method": "r²SCAN", "program": "dft", "energy_above_hull_meV_per_atom": 0, "magnetic_order": "ferromagnetic"}, "notes_on_the_results": {"notes": ["Another cut of this face gives 1.8 J/m², as the mean of its two sides."]}, "run_times": {"this_property": ["The learned potential PET-OMat, first guess at the structure, which DFT may not use (5 atoms): 6 s on 4 vCPUs (Intel Xeon).", "The learned potential PET-OMat, screening and relaxations of candidate slabs, 3 runs (at most 96 atoms): from 22 s (1 face) to 1.9 min (7 faces) on 16 vCPUs, summing to 2.7 min.", "r²SCAN relaxation in a fixed cell, 5 runs (spin-polarised, cell with vacuum): from 37 s (15 atoms, 81 k-points, 5 steps) to 2.6 min (40 atoms, 36 k-points, 5 steps) on 16 vCPUs (Intel Xeon), summing to 8.0 min.", "r²SCAN single point, 7 runs (spin-polarised): from 27 s (15 atoms, 196 k-points, cell with vacuum) to 3.6 min (50 atoms, 60 k-points, cell with vacuum) on 16 vCPUs, summing to 11 min.", "r²SCAN single point, 3 runs (5 atoms, spin-polarised): from 57 s (3,332 k-points) to 90 s (3,220 k-points) on 4 vCPUs (Intel Xeon), summing to 3.8 min.", "Together these used 6.1 vCPU-hours.", "These runs were for 5 cuts of its faces together."]}}